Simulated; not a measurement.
{"formula": "Na2TiPoO6", "space_group": "R3", "property": "relaxed structure and formation energy", "method": {"name": "r²SCAN", "program": "our DFT code", "known_error": "On oxides and halides in our tests, it missed measured formation enthalpies by 0.07 eV per atom and volumes by 1% on average."}, "notes": ["A learned potential took the relaxation's first steps, and DFT finished it. No distortion of lower symmetry was looked for, except any that an order of spins or orbitals brings, so the crystal may be unstable against one.", "The values with spin–orbit coupling rest on a further run, with no atom moved. All the others leave it out. In our tests on six compounds, our DFT code and VASP differed by 0.01 eV per atom on average in the coupling's effect on the formation energy.", "The hull is built from a list of measured and predicted phases of these elements, in the same method. Most of those were relaxed by a learned potential and then loosely by DFT, which in a few left the potential's cell as it was.", "In our tests the cohesive energies of 22 transition metals missed by 0.4 eV per atom on average, and a compound carries its elements' errors in proportion.", "Without spin–orbit coupling, which lowers free atoms of Tl, Pb, Bi and Po, the cohesive energy is too high.", "The density takes Po's mass number as 209.", "A label such as Na1 counts that element's sites, in the structure's order.", "Our list of phases has no other structure of this formula, so none was compared.", "Nearly all the compounds of Po from which the hull is built are copies of like elements' compounds, so a missing competing phase is likelier than usual.", "Polonium has no stable isotope, so this crystal is radioactive."], "caution": "Some of these results are doubtful; see the notes after them.", "structure": {"cell": {"a": 5.364, "c": 15.758}, "sites": [["Na", "3a", 0, 0, 0], ["Na", "3a", 0, 0, 0.2805], ["Ti", "3a", 0, 0, 0.4859], ["Po", "3a", 0, 0, 0.7954], ["O", "9b", 0.0244, 0.3976, 0.0668], ["O", "9b", 0.0585, 0.7212, 0.5439]], "relaxed_in": "r²SCAN", "before_relaxation": {"source": "a guess, made by putting other elements into another crystal's structure, with its cell estimated from like compounds, by learned potentials and a fit to DFT's volumes", "space_group": "R3", "cell": {"a": 5.371, "c": 15.83}, "sites": [["Na", "3a", 0, 0, 0], ["Na", "3a", 0, 0, 0.28], ["Ti", "3a", 0, 0, 0.4827], ["Po", "3a", 0, 0, 0.7954], ["O", "9b", 0.0259, 0.3983, 0.0665], ["O", "9b", 0.0599, 0.7249, 0.5431]]}}, "values": {"formation_energy_eV_per_atom": -1.91, "energy_above_hull_meV_per_atom": 25, "cohesive_energy_eV_per_atom": 4.51, "band_gap_eV": 1.89, "gap_is_direct": false, "least_direct_gap_eV": 1.94, "density_g_per_cm3": 5.06, "volume_Å3_per_atom": 13.09, "magnetic_order": "none", "formation_energy_with_spin_orbit_eV_per_atom": -1.838, "band_gap_with_spin_orbit_eV": 1.92, "least_direct_gap_with_spin_orbit_eV": 1.97, "dimensions_of_bonding": 3, "is_polar": true, "nearest_neighbours_Å": {"Ti–O": 1.91, "Po–O": 2.02, "Na–O": 2.32}, "neighbours": {"Na1": "6 O (3 at 2.32 and 3 at 2.54 Å) [NaO₆ octahedron, angles 68 to 101°]", "Na2": "6 O (3 at 2.36 and 3 at 2.45 Å) [NaO₆ octahedron, angles 67 to 100°]", "Ti": "6 O (3 at 1.91 and 3 at 2.07 Å) [TiO₆ octahedron, angles 80 to 99°]", "Po": "6 O (3 at 2.02 and 3 at 2.09 Å) [PoO₆ octahedron, angles 77 to 99°]", "O1": "1 Po at 2.02 Å, 1 Ti at 2.07 Å (Po–O–Ti 99°) and 2 Na at 2.32 and 2.45 Å", "O2": "1 Ti at 1.91 Å, 1 Po at 2.09 Å (Ti–O–Po 103°) and 2 Na at 2.36 and 2.54 Å"}, "shortest_distances_of_other_pairs_Å": {"Ti–Po": 3.12, "Na–Na": 3.21, "Na–Po": 3.22, "Na–Ti": 3.24}, "lowest_mixture_of_other_formulas": [{"formula": "Na8Ti5O14", "space_group": "P-1", "share_of_atoms": 0.54, "formation_energy_eV_per_atom": -2.755, "structure_is_from": "the Materials Project"}, {"formula": "PoO2", "space_group": "Pbca", "share_of_atoms": 0.27, "formation_energy_eV_per_atom": -1.09, "structure_is_by_analogy": true}, {"formula": "Na4PoO5", "space_group": "P-1", "share_of_atoms": 0.1, "formation_energy_eV_per_atom": -1.5, "structure_is_by_analogy": true}, {"formula": "O2", "space_group": "C2/m", "share_of_atoms": 0.09, "formation_energy_eV_per_atom": -0.028, "structure_is_from": "the Materials Project"}], "energy_above_that_mixture_meV_per_atom": 25}, "notes_on_the_results": {"notes": ["Through its 6 O, Na1 shares a face with 1 Po, edges with 3 Na, and corners with 6 Ti and 3 Po. Through its 6 O, Na2 shares a face with 1 Ti, edges with 3 Na, and corners with 3 Ti and 6 Po. Through its 6 O, Ti shares a face with 1 Na, edges with 3 Po, and corners with 9 Na. Through its 6 O, Po shares a face with 1 Na, edges with 3 Ti, and corners with 9 Na.", "The formation energy is relative to bcc Na, ω-Ti (lower in r²SCAN than its usual form), simple cubic Po and O₂ molecules.", "The PoO₂ in the mixture lies 73 meV per atom below a measured form, which is in space group Fm-3m (COD 1534201).", "The relaxed crystal is itself among the listed phases, one built by analogy with a form of Na₂TiTeO₆.", "No moments survive from a start with parallel spins.", "The band gap is indirect, from a point near k = (0.46, −0.23, 0.17) to Γ. The least direct gap lies at a point near k = (0, 0, 0.22). Here k is in the reciprocal axes of the conventional cell.", "Spin–orbit coupling narrows the gap in r²SCAN little, if at all. In our tests on such compounds of Pb, Bi or Po, that gap was typically 20 to 30% narrower than HSE06's, which may itself be too wide."]}, "run_times": {"relaxation_and_ground_state": ["The learned potential PET-MAD, first guess at the structure, which DFT may not use (10 atoms): 11 s on 4 vCPUs (AMD EPYC).", "Our DFT code, r²SCAN single point, 3 runs (10 atoms): from 8 s (4×4×4 k-mesh) to 35 s (81 k-points, spin-polarised) on 4 vCPUs (Intel Xeon), summing to 76 s.", "Our DFT code, r²SCAN relaxation (10 atoms, 81 k-points, 11 steps): 81 s on 4 vCPUs (Intel Xeon).", "Our DFT code, r²SCAN single point with band energies, 3 runs (10 atoms, 81 k-points): from 15 s (bands at 26 k-points) to 34 s (bands at 88 k-points) on 4 vCPUs (Intel Xeon), summing to 73 s.", "Our DFT code, r²SCAN+SOC single point with band energies (10 atoms, 4×4×4 k-mesh, bands at 11 k-points): 19 s on 16 vCPUs (Intel Xeon).", "Together these used 21 vCPU-minutes."]}}